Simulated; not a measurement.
{"material": "amorphous SiO₂/largely crystalline HfO₂ with an oxide layer of 75% Dy and 25% Sc", "family": "dipole layers between amorphous silica and largely crystalline hafnia", "design": {"dopant": "Sc", "codopant": "Dy", "share": 75}, "added_cations_1e14_per_cm2": {"Dy": 5.44, "Sc": 1.81}, "method": "Learned potentials made this structure. NEP89 quenched the two films, and PET-MAD relaxed them, and then, with every mass set to 25 u, melted the middle of the stack at 5000 K, held it at 3200 K for 4.5 ps, cooled it to 1400 K in 9 ps and then to 100 K, and relaxed it. r²SCAN in our DFT code at 500 eV (PAW, Γ point, dipole correction) then relaxed it for up to 12 steps, towards 0.12 eV/Å. Atoms tagged 0 stayed where the potentials put them, and those tagged 2 moved as one body. The undoped stacks' and crystalline oxides' values were calculated beforehand in our DFT code, with the same PAW files. A threshold shift is the vacuum step of a blank, which is the same stack with a layer of HfO₂, less this stack's. The learned potential is poor for open 4f shells, so it melted Y in place of Dy, and only the DFT relaxation tells the two apart. There Dy is trivalent, with its 4f electrons held in the core, so their levels are left out of the gap.", "check_against_measurements": "This method missed its check: for six elements, differences between mean shifts were 0.32 V off, where 0.25 was allowed and predicting no change gives 0.44. That supports a large change's direction, and not its size. The other quantities are unchecked. Measured with Dy alone, in other stacks: about −0.25 V from a 1 nm cap, of which an unknown share reached the interface (Van Elshocht et al., Journal of Vacuum Science and Technology B 27, 209, 2009). Measured with Sc alone, in other stacks: −0.05 V for a whole film of its oxide, with fixed charge taken out (Adachi et al., ECS Transactions 11(4), 157, 2007).", "limits": "There is no silicon channel, gate metal or fixed charge, and the layer was put at the interface by hand. The potentials have no explicit long-range electrostatics. PET-MAD's energies favour large dipoles more than r²SCAN's do, so it probably exaggerates differences between layers. The slab's free faces can set its gap. The melt's height is fixed by an assumed volume for each oxide, which the added thickness mostly repeats.", "note": "This is one small glass. Its step scatters from glass to glass by 0.6 to 1.2 V, depending on the layer, so only the mean of many is a prediction. A state's shares are as our DFT code divides it among the atoms, and another division would give other shares.", "caution": "Some of these results are doubtful; see the notes after them.", "zero_of_the_shifts": "The blank only adds HfO₂ to HfO₂, which should shift nothing, yet its vacuum step lies 0.26 ± 0.05 V from that of the stack with no layer, for an unknown cause. So the zero of these shifts is unsure by about that much, and those from the blank were mostly more negative than the measured ones.", "threshold_shift_of_all_cells_V": {"mean": -0.432, "standard_error": 0.078, "cells": 127, "mean_from_the_stack_with_no_layer": -0.169}, "r2SCAN": {"vacuum_step_hafnia_less_silica_eV": -3.517, "slab_gap_eV": 2.327, "highest_filled_state_shares": {"O": 0.95, "Si": 0.03, "Hf": 0.0, "Dy": 0.02, "Sc": 0.0}, "lowest_empty_state_shares": {"O": 0.4, "Si": 0.0, "Hf": 0.6, "Dy": 0.0, "Sc": 0.0}, "threshold_shift_V": 1.842, "largest_force_left_eV_per_angstrom": 0.111, "dopants": {"Dy": {"effective_coordination_number": 5.3, "oxygen_bond_angstrom": 2.271, "share_of_its_oxygens_on_Si": 0.46, "share_of_its_oxygens_on_Hf": 0.54}, "Sc": {"effective_coordination_number": 4.52, "oxygen_bond_angstrom": 2.039, "share_of_its_oxygens_on_Si": 0.5, "share_of_its_oxygens_on_Hf": 0.5}}, "Si_O_Si_bridges": 40, "oxygens_on_one_Si": 16, "O_O_bonds": 0}, "structure_from_the_learned_potentials": {"cell_angstrom": [10.5, 10.5, 29.0], "elements": "O O O Si O O O Si Si Si O O O O Si O O O O O O O O O O Si Si O O O Si Si O Si O O Si O O O Si Si Si O Si O O Si O O O O O O O O Si O Si O O Si Si O Si O Si Si O Si O O O Hf O O Hf O O Hf O O O Hf O O Hf Hf Hf O O Hf Hf O O O Hf Hf O O O O O O O Hf O Hf Hf Hf O O O O O O O Hf O O Hf O O Hf O Hf O O O Hf Hf O Hf O O O O O O O O Hf Hf O Dy O Dy O O Dy Dy Sc O O Sc O O Dy O O Dy O O O", "tags": "10011101101011011000001010011010111000100000101001110010001011000011011122122111111212222111221121222212211112121222111122112111111121211222212111111111111111111111", "positions_angstrom": [[0.591, 2.361, 10.445], [8.244, 7.063, 5.06], [1.873, 1.411, 6.879], [1.142, 1.634, 11.788], [1.335, 6.027, 12.576], [2.354, 6.309, 10.099], [1.326, 9.439, 7.148], [7.189, 6.133, 10.85], [9.782, 2.613, 9.512], [7.905, 9.722, 8.355], [4.334, 3.751, 10.581], [9.821, 8.393, 6.338], [8.562, 6.836, 11.321], [1.536, 2.8, 12.835], [4.308, 3.884, 6.268], [4.005, 9.653, 15.842], [6.179, 2.429, 9.219], [9.495, 9.501, 8.685], [7.973, 9.884, 5.144], [5.726, 4.216, 5.545], [7.394, 2.097, 5.412], [3.8, 10.243, 7.373], [10.463, 0.552, 12.214], [7.485, 3.846, 7.461], [7.331, 5.781, 9.253], [7.238, 3.66, 5.849], [0.405, 1.994, 6.628], [8.555, 1.792, 10.131], [6.818, 4.905, 11.827], [1.698, 5.361, 7.615], [5.063, 7.856, 12.065], [2.68, 9.256, 7.996], [2.465, 0.663, 11.62], [2.828, 9.675, 11.124], [1.883, 8.44, 11.693], [7.784, 0.582, 7.474], [1.443, 4.853, 6.084], [3.001, 4.612, 5.574], [8.04, 6.793, 14.728], [8.394, 4.509, 5.07], [8.338, 4.94, 8.319], [3.43, 1.327, 7.269], [1.965, 6.646, 8.554], [0.536, 7.417, 8.611], [6.982, 1.349, 10.172], [4.382, 4.26, 7.872], [9.381, 4.186, 9.341], [0.031, 8.687, 7.741], [7.431, 8.528, 7.317], [2.538, 9.663, 9.544], [4.337, 9.248, 11.596], [5.89, 7.999, 13.47], [0.649, 3.451, 5.992], [0.347, 5.81, 5.281], [7.037, 10.236, 9.648], [4.195, 2.248, 6.181], [9.213, 5.822, 5.596], [9.158, 5.789, 7.223], [6.565, 7.566, 14.888], [9.852, 1.128, 5.748], [3.821, 6.799, 12.339], [10.433, 10.336, 13.66], [8.248, 0.815, 5.921], [3.086, 7.684, 7.935], [8.273, 8.459, 5.901], [10.147, 2.132, 8.024], [2.349, 6.862, 11.624], [4.705, 3.177, 9.141], [3.798, 1.894, 8.741], [3.725, 3.871, 15.779], [10.009, 4.785, 14.101], [6.002, 7.28, 10.912], [9.149, 1.022, 21.664], [5.226, 9.858, 22.365], [9.992, 4.43, 17.854], [3.952, 2.716, 23.563], [5.425, 6.179, 22.052], [7.513, 2.289, 19.416], [9.45, 7.963, 21.241], [3.599, 4.182, 19.497], [4.624, 5.988, 19.663], [7.518, 6.99, 17.738], [2.652, 2.651, 16.181], [2.845, 7.741, 23.309], [10.209, 8.721, 13.865], [1.057, 4.392, 21.87], [5.319, 2.646, 22.022], [7.779, 0.979, 23.201], [0.388, 6.388, 21.852], [7.014, 4.518, 18.441], [1.878, 0.817, 17.781], [8.62, 0.646, 19.054], [2.605, 4.395, 23.172], [3.406, 9.696, 23.758], [8.977, 3.799, 21.413], [7.116, 6.923, 20.976], [10.487, 2.59, 22.129], [3.569, 0.816, 19.463], [6.024, 8.127, 22.854], [6.874, 5.966, 23.55], [3.811, 4.299, 21.527], [6.34, 4.364, 21.645], [4.626, 3.428, 14.535], [8.739, 9.5, 23.163], [1.151, 8.336, 22.4], [8.791, 1.463, 16.014], [7.597, 9.453, 19.322], [3.48, 7.856, 19.59], [6.213, 2.632, 17.868], [8.0, 7.6, 22.724], [10.072, 2.35, 19.27], [9.148, 2.649, 23.682], [2.357, 2.514, 19.614], [1.474, 2.725, 23.735], [1.576, 6.15, 23.613], [1.129, 0.733, 22.194], [2.343, 9.612, 19.663], [8.732, 3.985, 19.412], [1.324, 0.383, 14.322], [7.285, 0.862, 17.376], [10.236, 9.829, 21.601], [3.879, 7.769, 21.651], [10.296, 10.213, 19.73], [1.058, 2.843, 17.881], [6.163, 0.036, 23.94], [2.529, 0.471, 15.835], [2.114, 7.585, 17.972], [9.63, 0.024, 17.295], [7.036, 8.878, 15.764], [0.589, 6.181, 18.348], [0.964, 9.463, 18.187], [4.94, 2.67, 19.767], [7.911, 4.292, 23.048], [1.399, 9.229, 16.23], [6.442, 0.917, 21.636], [9.632, 5.862, 19.878], [1.708, 6.646, 20.239], [6.673, 2.731, 23.53], [9.304, 6.025, 23.06], [3.829, 0.919, 21.686], [4.03, 6.007, 23.571], [8.298, 7.575, 19.442], [2.704, 1.115, 23.333], [2.017, 4.645, 18.251], [5.465, 3.35, 12.328], [4.691, 1.074, 17.797], [3.188, 7.583, 16.031], [10.426, 6.53, 16.374], [9.094, 0.369, 14.455], [5.79, 9.633, 17.503], [9.693, 6.727, 12.988], [1.403, 4.42, 13.852], [7.539, 3.086, 16.21], [4.613, 4.117, 17.269], [5.768, 6.038, 17.716], [4.812, 9.616, 19.891], [10.387, 2.546, 16.215], [8.942, 4.924, 15.912], [5.478, 6.647, 15.703], [4.602, 7.776, 17.84], [9.324, 8.422, 16.003], [6.377, 1.536, 11.648], [2.785, 5.187, 15.4], [10.005, 8.033, 18.355]]}, "structure_after_r2SCAN": {"cell_angstrom": [10.5, 10.5, 29.0], "elements": "O O O Si O O O Si Si Si O O O O Si O O O O O O O O O O Si Si O O O Si Si O Si O O Si O O O Si Si Si O Si O O Si O O O O O O O O Si O Si O O Si Si O Si O Si Si O Si O O O Hf O O Hf O O Hf O O O Hf O O Hf Hf Hf O O Hf Hf O O O Hf Hf O O O O O O O Hf O Hf Hf Hf O O O O O O O Hf O O Hf O O Hf O Hf O O O Hf Hf O Hf O O O O O O O O Hf Hf O Dy O Dy O O Dy Dy Sc O O Sc O O Dy O O Dy O O O", "tags": "10011101101011011000001010011010111000100000101001110010001011000011011122122111111212222111221121222212211112121222111122112111111121211222212111111111111111111111", "positions_angstrom": [[0.618, 2.445, 10.39], [8.244, 7.063, 5.06], [1.873, 1.411, 6.879], [1.115, 1.636, 11.69], [1.234, 6.067, 12.509], [2.352, 6.328, 10.104], [1.326, 9.439, 7.148], [7.099, 6.218, 10.736], [9.784, 2.652, 9.485], [7.905, 9.722, 8.355], [4.359, 3.791, 10.559], [9.821, 8.393, 6.338], [8.425, 7.058, 11.107], [1.434, 2.757, 12.81], [4.308, 3.884, 6.268], [3.888, 9.641, 15.583], [6.181, 2.432, 9.226], [9.495, 9.501, 8.685], [7.973, 9.884, 5.144], [5.726, 4.216, 5.545], [7.394, 2.097, 5.412], [3.8, 10.243, 7.373], [10.429, 0.506, 11.976], [7.485, 3.846, 7.461], [7.252, 5.738, 9.194], [7.238, 3.66, 5.849], [0.405, 1.994, 6.628], [8.571, 1.837, 10.13], [6.862, 5.055, 11.848], [1.698, 5.361, 7.615], [4.983, 7.879, 11.924], [2.68, 9.256, 7.996], [2.466, 0.711, 11.57], [2.78, 9.715, 11.074], [1.844, 8.494, 11.686], [7.784, 0.582, 7.474], [1.443, 4.853, 6.084], [3.001, 4.612, 5.574], [7.929, 6.784, 14.539], [8.394, 4.509, 5.07], [8.338, 4.94, 8.319], [3.43, 1.327, 7.269], [1.965, 6.646, 8.554], [0.536, 7.417, 8.611], [7.008, 1.368, 10.171], [4.382, 4.26, 7.872], [9.387, 4.23, 9.355], [0.031, 8.687, 7.741], [7.431, 8.528, 7.317], [2.456, 9.691, 9.518], [4.292, 9.286, 11.491], [5.896, 8.06, 13.251], [0.649, 3.451, 5.992], [0.347, 5.81, 5.281], [7.058, 10.256, 9.664], [4.195, 2.248, 6.181], [9.213, 5.822, 5.596], [9.158, 5.789, 7.223], [6.469, 7.581, 14.674], [9.852, 1.128, 5.748], [3.743, 6.864, 12.356], [10.366, 10.246, 13.391], [8.248, 0.815, 5.921], [3.086, 7.684, 7.935], [8.273, 8.459, 5.901], [10.147, 2.132, 8.024], [2.285, 6.911, 11.606], [4.711, 3.178, 9.122], [3.798, 1.894, 8.741], [3.546, 3.871, 15.574], [9.825, 4.702, 13.858], [5.813, 7.247, 10.724], [8.906, 1.023, 21.362], [4.982, 9.86, 22.062], [9.784, 4.396, 17.561], [3.708, 2.717, 23.26], [5.181, 6.18, 21.75], [7.31, 2.306, 19.075], [9.224, 7.963, 20.96], [3.397, 4.164, 19.195], [4.416, 5.982, 19.39], [7.187, 7.108, 17.538], [2.435, 2.676, 15.926], [2.602, 7.743, 23.006], [10.148, 8.632, 13.609], [0.814, 4.393, 21.567], [5.075, 2.647, 21.72], [7.535, 0.98, 22.898], [0.144, 6.389, 21.55], [6.866, 4.523, 18.022], [1.701, 0.803, 17.514], [8.436, 0.655, 18.759], [2.361, 4.396, 22.869], [3.162, 9.698, 23.455], [8.73, 3.812, 21.119], [6.887, 6.925, 20.68], [10.243, 2.591, 21.827], [3.379, 0.806, 19.153], [5.781, 8.129, 22.552], [6.63, 5.968, 23.247], [3.568, 4.3, 21.224], [6.096, 4.366, 21.343], [4.537, 3.41, 14.418], [8.496, 9.501, 22.86], [0.907, 8.338, 22.097], [8.595, 1.386, 15.685], [7.427, 9.5, 19.136], [3.251, 7.834, 19.291], [6.04, 2.614, 17.513], [7.756, 7.602, 22.421], [9.888, 2.373, 19.073], [8.904, 2.65, 23.379], [2.166, 2.499, 19.318], [1.23, 2.726, 23.432], [1.332, 6.152, 23.311], [0.886, 0.734, 21.891], [2.148, 9.593, 19.369], [8.521, 3.991, 19.109], [1.228, 0.324, 14.083], [7.105, 0.833, 17.088], [9.993, 9.83, 21.298], [3.635, 7.77, 21.348], [10.118, 10.225, 19.44], [0.853, 2.822, 17.622], [5.919, 0.037, 23.638], [2.419, 0.466, 15.587], [1.896, 7.55, 17.684], [9.444, -0.008, 17.013], [6.944, 8.895, 15.538], [0.372, 6.166, 18.038], [0.774, 9.451, 17.902], [4.735, 2.649, 19.487], [7.668, 4.294, 22.745], [1.281, 9.214, 15.964], [6.199, 0.919, 21.333], [9.392, 5.871, 19.567], [1.48, 6.634, 19.959], [6.429, 2.733, 23.228], [9.06, 6.026, 22.757], [3.585, 0.921, 21.384], [3.786, 6.008, 23.269], [8.095, 7.609, 19.172], [2.461, 1.116, 23.03], [1.797, 4.625, 17.978], [5.51, 3.427, 12.271], [4.501, 1.065, 17.477], [3.008, 7.587, 15.732], [10.242, 6.482, 16.093], [9.017, 0.237, 14.194], [5.622, 9.59, 17.222], [9.531, 6.661, 12.756], [1.246, 4.41, 13.717], [7.336, 3.012, 15.853], [4.392, 4.104, 17.065], [5.544, 6.048, 17.442], [4.612, 9.609, 19.592], [10.16, 2.472, 15.979], [8.717, 4.863, 15.614], [5.347, 6.672, 15.442], [4.358, 7.767, 17.548], [9.218, 8.426, 15.693], [6.43, 1.602, 11.662], [2.656, 5.209, 15.201], [9.794, 8.027, 18.053]]}, "notes_on_the_results": {"known_limit": "Where our DFT code holds a lanthanide's 4f shell in the core, it uses pslibrary's PAW files with an added f projector. That projector was set by agreement with VASP, so a repeat in VASP isn't wholly independent. "}, "run_times": ["melt and quench of 2 cells with the learned potential PET-MAD, 64 runs (164 atoms): 2,870 to 5,125 s each on 4 vCPUs (AMD EPYC).", "r²SCAN relaxation in our DFT code, 128 runs (164 atoms): 122 to 1,159 s each on 16 vCPUs (AMD EPYC, Intel Xeon).", "HSE06 single point in our DFT code, 4 runs (164 atoms): 461 to 818 s each on 16 vCPUs (AMD EPYC, Intel Xeon)."]}